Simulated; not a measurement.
{"formula": "Cr2F5", "space_group": "C2/c", "property": "magnetic ground state among collinear orders", "method": {"name": "r²SCAN+U (U = 1 eV on Cr)", "program": "dft", "known_error": "On oxides and halides with a U in our tests, it told rightly whether a magnet has a net moment or is an antiferromagnet in 158 of 184, missed measured ordered moments by 0.3 μB on average, and gave an order to 10 of 11 that really have none."}, "notes": ["The moments are spins alone, and a site's is that within a sphere whose radius is about 0.4 of its atom's shortest bond.", "A label such as Cr1 counts that element's sites, in the structure's order.", "In our tests on five chlorides and bromides, the gap in r²SCAN with a U was up to 1.5 eV too narrow. We have tested no fluoride, whose gap may be several eV too narrow."], "caution": "Some of these results are doubtful; see the notes after them.", "structure": {"cell": {"a": 7.81, "b": 7.453, "c": 7.131, "beta": 120.56}, "sites": [["Cr", "4c", 0.25, 0.25, 0], ["Cr", "4d", 0.25, 0.25, 0.5], ["F", "4e", 0, 0.1838, 0.25], ["F", "8f", 0.1327, 0.223, 0.6787], ["F", "8f", 0.1808, 0.4957, 0.4602]], "relaxed_in": "r²SCAN+U (U = 1 eV on Cr)", "starting_structure": "a measured one from the Crystallography Open Database"}, "values": {"magnetic_order": "antiferromagnetic", "kind_of_order_is_decided_in_this_method": true, "net_moment_μB_per_formula_unit": 0.0, "site_moments_μB": {"Cr1": [3.06, -3.06], "Cr2": [2.4, -2.4]}, "list_of_orders": [{"order": "the ground state's order (spins opposed in none of the Cr1–Cr2 pairs at 3.57 Å, none of the Cr1–Cr1 pairs at 3.71 Å, none of the Cr2–Cr2 pairs at 3.71 Å, all of the Cr1–Cr2 pairs at 3.72 Å and none at 3.90 Å)", "energy_meV_per_magnetic_atom": -8.0}, {"order": "spins opposed in none of the Cr1–Cr2 pairs at 3.57 Å, all of the Cr1–Cr1 pairs at 3.71 Å, all of the Cr2–Cr2 pairs at 3.71 Å, all of the Cr1–Cr2 pairs at 3.72 Å and all at 3.90 Å", "energy_meV_per_magnetic_atom": -7.5}, {"order": "spins opposed in half of the Cr1–Cr2 pairs at 3.57 Å, half of the Cr1–Cr1 pairs at 3.71 Å, half of the Cr2–Cr2 pairs at 3.71 Å, all of the Cr1–Cr2 pairs at 3.72 Å and none at 3.90 Å", "energy_meV_per_magnetic_atom": -5.8}, {"order": "parallel spins", "energy_meV_per_magnetic_atom": 0}]}, "measured": ["The measured magnetic order is antiferromagnetic, by magnetic susceptibility, at low temperature (quoted by Jezierski et al., arXiv:2402.17399, 2024).", "The measured ordered moment of its Cr atoms is 3.59 μB, the larger of two sites', assigned to Cr²⁺, at 2 K, by neutron diffraction, on a powder (Lacorre et al., Journal of Solid State Chemistry, 1992).", "A real order can be non-collinear, or repeat over a longer distance than any of the few arrangements that are calculated.", "An ordered moment that is measured by neutrons includes the orbital part, and in an antiferromagnet is lowered by zero-point fluctuations of the spins, while a calculated one is the spin within a sphere."], "ground_state": {"method": "r²SCAN+U", "program": "dft", "energy_above_hull_meV_per_atom": 10}, "notes_on_the_results": {"notes": ["By their coarse meshes of k-points, the list's energies can be several meV off.", "The lowest calculated mixture of competing phases rests on the fitted energy of Cr, with which that metal's compounds are usually off by 0.1 eV for each of its atoms, and seldom by over 0.3. Alloys and other metal-rich compounds of Cr are left out in r²SCAN+U, and one of them might lower the mixture.", "Spins are parallel out to 3.57 Å, and opposed in all of the Cr1–Cr2 pairs at 3.73 Å and in none at 3.91 Å. The spins form alternating (010) layers, 3.7 Å apart. The pairs that F bridges at over 140° are Cr–F–Cr at 3.72 Å (150 to 152°), 2/3 opposed.", "This is the lowest state found from 14 collinear starts. The list's distances and energies, per Cr, are from rougher runs with fewer k-points, on the structure relaxed from parallel spins. With the two compared states relaxed and with the full k-points, this state lies 9.0 meV per Cr below parallel spins. In rougher runs, whose k-points may differ, another magnetic order has nearly the lowest one's energy, and a gap in r²SCAN+U that is about 0.4 eV wider. The list leaves out further states, from −5.6 up.", "The electrons with a U may settle in several states, and this is the lowest that a search found in this cell."]}}